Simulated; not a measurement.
{"formula": "BiCuW2O8", "space_group": "P-1", "property": "point defect", "of": {"defect": "O vacancy", "site": ["O", "2i", 0.4965, 0.7255, 0.9244]}, "method": {"name": "DD-RSH-CAM supercell at one k-point, with the atoms held where r²SCAN left them after a search in PBEsol, and corrected for its size", "program": "VASP 6.6.1, with our DFT code for the band gap and the permittivities, and pydefect 0.10.1 for the correction", "known_error": "Seven anion vacancies' levels were 0.2 eV from measured ones on average."}, "notes": ["The remaining notes are on the crystal's structure and ground state.", "A measured crystal that otherwise matches it is reported with a distortion to a lower symmetry, which the calculated one lacks.", "r²SCAN binds monovalent Cu in oxides too weakly against divalent Cu and the metal, by about 0.1 eV for each Cu atom in our test against measurement. So it makes Cu₂O unstable against CuO and Cu, though the real one is stable.", "r²SCAN puts Cu's and Ag's filled d levels too high, so such a compound's gap is typically 0.8 to 1.5 eV too narrow, and can close.", "With spin–orbit coupling a gap in r²SCAN is usually too narrow, so it needn't be nearer the real one than the gap without."], "caution": "Some of these results are doubtful; see the notes after them.", "values": {"host_band_gap_eV": 3.22, "stable_charges": null, "transition_levels": [{"charges": "+2/+1", "above_valence_band_eV": 1.49, "below_conduction_band_eV": 1.73}, {"charges": "+1/-1", "above_valence_band_eV": null, "below_conduction_band_eV": null}, {"charges": "-1/-2", "above_valence_band_eV": 2.47, "below_conduction_band_eV": 0.75}]}, "structure": {"cell": {"a": 5.01, "b": 6.052, "c": 6.161, "alpha": 109.45, "beta": 92.08, "gamma": 112.49}, "sites": [["Bi", "1a", 0, 0, 0], ["Cu", "1f", 0.5, 0, 0.5], ["W", "2i", 0.2443, 0.4767, 0.6667], ["O", "2i", 0.003, 0.254, 0.7759], ["O", "2i", 0.032, 0.6899, 0.6623], ["O", "2i", 0.4608, 0.2968, 0.5227], ["O", "2i", 0.4965, 0.7255, 0.9244]], "relaxed_in": "r²SCAN", "starting_structure": "a measured one from the Crystallography Open Database"}, "ground_state": {"method": "r²SCAN", "program": "our DFT code", "energy_above_hull_meV_per_atom": 28, "magnetic_order": "none"}, "notes_on_the_results": {"notes": ["Charges from +2 to −2 were calculated, in a supercell of 60 atoms whose images lie 9.5 Å apart. There, at one mean-value k-point, away from Γ, VASP relaxed eleven defect structures with PBEsol, and then, with r²SCAN, the best at each charge that the defect held. A relaxation stops, often at its first step in the second functional, once it is predicted to gain under 4 meV more in the first or 8 meV in the second, and that gain is counted. One that runs out of steps may have up to 50 meV left. The size correction (after Kumagai and Oba) uses a static permittivity of 20 to 78 by axis. Of three sites it is on the one that is lowest at a charge of +2, by 0.11 and 0.32 eV in PBEsol. Its other charges were started only there, and on another site its levels may differ. Of the eight sites that O has, only three were calculated.", "VASP then ran DD-RSH-CAM on five of the defect's structures and on the perfect cell, with the atoms held. Those are the states that were stable in r²SCAN or might become so, and the hybrid hasn't tested any other charge. The valence-band top is the perfect cell's highest level, moved by r²SCAN's step from its k-point to the true top, and the gap of 3.2 eV is DD-RSH-CAM's by our DFT code. These values leave out spin–orbit coupling, which narrows the ground state's gap by 0.41 eV. DD-RSH-CAM's share of exact exchange falls from 100% at short range to 17% at long range, which is the inverse of the crystal's electronic permittivity, and is half way between at 0.4 Å. Where a band edge is made of d levels whose shell isn't full, DD-RSH-CAM's gap can be far too wide: by 1 to 3 eV in the monoxides from MnO to NiO (Liu et al., 2020, J. Phys.: Condens. Matter 32, 015502). In our tests it is 0.7 eV too wide in TiO₂, whose shell is empty, and in LiCoO₂, whose cobalt has no moment, it is 6.5 eV where HSE06 gives 4.2. In our tests DD-RSH-CAM gives Cu₂O its measured gap, but makes those of CuCl, CuBr and CuI 0.5 to 0.8 eV too wide.", "At a charge of 0 it was run only without spin, between two states that have spin. So a lower state there may have been missed, and the level that skips it isn't settled.", "As the Fermi level rises through the gap, the defect's charge seems to go from +2 to +1, then −1, then −2. (+2/+1) lies 1.49 eV above the valence-band top and 1.73 eV below the conduction-band bottom. (+1/−1) isn't settled, and came out 1.84 eV above the valence-band top and 1.38 eV below the conduction-band bottom. It takes more than one electron at once, but there the charge 0 lies 0.08 eV higher, so near that a negative U isn't shown. (−1/−2) lies 2.47 eV above the valence-band top and 0.75 eV below the conduction-band bottom.", "Counting from the valence-band top, the study from r²SCAN's energies, in HSE06's gap of 2.3 eV, has (+2/+1) at 1.10 eV; (+1/0) at 1.17 eV; (0/−1) at 1.45 eV; (−1/−2) at 1.75 eV. That puts (+2/+1) 1.25 eV, (+1/0) 1.18 eV, (0/−1) 0.89 eV and (−1/−2) 0.60 eV below HSE06's conduction-band bottom.", "At a charge of +2, its nearest W (at first 1.79 Å away) moves about 0.35 Å outwards. At a charge of +1, with one unpaired electron and 83% of the atoms' spin on one W, its nearest W (at first 1.79 Å away) moves about 0.25 Å outwards. At a charge of −1, with one unpaired electron and 76% of the atoms' spin on one W, its nearest W (at first 1.79 Å away) moves by under 0.05 Å on average. At a charge of −2, its nearest W (at first 1.79 Å away) moves about 0.05 Å inwards.", "At a charge of +1, DD-RSH-CAM leaves a force of 0.9 eV/Å, net of any in the perfect cell, on an atom, so that state might gain up to some tenths of an eV by relaxing.", "The remaining notes are on the crystal's structure and ground state.", "The crystal's relaxation began in space group P1 with 12 atoms in the primitive cell, and ended within 0.03 Å of the higher symmetry of space group P-1."]}, "run_times": {"this_property": ["Our DFT code, r²SCAN DFPT permittivity and Born charges with their ground state (12 atoms, 150 k-points, further k-points of its own for the field's response): 38 s on 16 vCPUs (AMD EPYC).", "Our DFT code, RPA@r²SCAN dielectric matrix at one q-point with its ground state (12 atoms, 4 k-points, 667 empty bands, 150 eV screening cutoff): 22 s on 16 vCPUs (AMD EPYC).", "Our DFT code, DD-RSH-CAM single point (12 atoms, 120 k-points): 4.9 min on 16 vCPUs (AMD EPYC).", "Our DFT code, DD-RSH-CAM's screened stand-in single point with band energies (12 atoms, 120 k-points, bands at 5 k-points): 5.7 min on 16 vCPUs (AMD EPYC).", "Our DFT code, r²SCAN single point (12 atoms, 64 k-points): 11 s on 4 vCPUs (AMD EPYC).", "Our DFT code, r²SCAN single point (12 atoms, 240 k-points): 10 s on 16 vCPUs (AMD EPYC).", "Our DFT code, HSE06 single point with band energies (12 atoms, 120 k-points, bands at 5 k-points): 4.8 min on 16 vCPUs (AMD EPYC).", "Our DFT code, r²SCAN single point with band energies (12 atoms, 120 k-points, bands at 4 k-points): 25 s on 4 vCPUs (AMD EPYC).", "Our DFT code, r²SCAN DFPT Γ-point phonons, permittivity and Born charges with their ground state (12 atoms, 150 k-points, further k-points of its own for the field's response): 81 s on 16 vCPUs (AMD EPYC).", "pydefect, finite-size charge corrections, 18 runs: 2 to 3 s each on 4 vCPUs, summing to 47 s.", "Its runs, timed or not, include those on the perfect crystal, and the semilocal search for the defect's structures."]}}